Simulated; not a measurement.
{"material": "amorphous B₀.₆Sc₀.₄O₁.₅ on monolayer WSe₂", "family": "amorphous insulators on monolayer channels", "design": {"channel": "WSe2", "host": "B", "guest": "Sc", "share": 0.4, "nitrogen": 0}, "what": "one periodic stack of amorphous B₀.₆Sc₀.₄O₁.₅ and monolayer WSe₂, with two interfaces", "formula": "Sc23W12B35H8O91Se24", "method": "A stack is periodic, with one perfect trigonal prismatic sheet of 12 formula units between the two faces of a film of the insulator. The film was melted and quenched alone by the learned potential PET-MAD, with every mass set to 25 u, and four hydrogens on each face, which extra anions balance (two H₂O in an oxide). Restraints kept it within 21 Å, the anions apart, and each hydrogen on an anion near its face. That potential, with D3's dispersion, laid the sheet on the film and set the stack's height. Then r²SCAN+rVV10 relaxed its atoms for up to about eight steps at Γ, and r²SCAN at one other k-point lined up the sheet and the film's middle by the potentials at their atoms. The insulator's edges are medians over 6 cells of the glass alone, which PET-MAD quenched and r²SCAN relaxed. They are from PBE0 with 1/ε∞ of exact exchange, in one snapshot of PET-MAD's zero-point and 300 K vibrations. The sheet is cut from the 2H crystal, as r²SCAN+rVV10 relaxes that. Its edges are the free sheet's in HSE06, each moved as spin–orbit coupling moves r²SCAN's. The code is our DFT code, but for the crystal, the spin–orbit shifts and the glass's ε∞, which are VASP's.", "check_against_measurements": {"summary": "This method failed its check, against 20 barriers for holes by photoemission on MoS₂ and WS₂ of one or more layers. A change of insulator was 1.31 eV off (root mean square), where 0.5 was allowed and predicting no change gives 1.28. The values were 1.0 eV off, and the worst, one each of TiO₂ and ZnO, 2.5 eV. Three changes of channel on silica were 0.95 eV off, against 0.57. Six conduction edges by internal photoemission were from 0.4 eV too low to 1.4 eV too high. These figures are from before hydrogen was tethered to the anions in the melt. The channel's gap, which the barrier for electrons subtracts, is unchecked, as are the density, the permittivity and the bonds.", "properties": {}}, "caveats": ["The barriers rest on the dipoles of the film's faces, which the potential and the assumed amount of hydrogen set, and the standard errors leave that out. The potential feels no long-range field, and nothing keeps a film unpolarised. So a stack's barriers are for the film's middle, between faces whose own can differ by 2 eV. An insulator that is grown on a sheet may meet it quite differently, and its screening of the sheet's gap isn't included.", "A stack has a gap if r²SCAN gives it over 0.3 eV at its one k-point. The others are averaged in, and the mean is unsound if they are the majority.", "By our own rule, a cell is partly crystallised if its cations' strongest Bragg peak is over half a perfect crystal's. Glassy ones have 0.15 to 0.4 of it, and some lie between.", "The hybrid's gaps of these glasses can miss those of real films by about 2 eV either way. Silica's is 9.9 eV against a measured 8.9 (Afanas'ev and Stesmans, 2000).", "The quick quench leaves defects in some films, such as molecules of water, or silicon with under four anions."], "this_stack": {"electron_barrier_ev": 1.67, "hole_barrier_ev": 4.326, "r2scan_gap_at_one_k_point_ev": 2.28}, "mean_of_all_stacks": {"electron_barrier_ev": 2.166, "hole_barrier_ev": 3.831, "percent_with_a_gap": 100.0}, "partly_crystallised": false, "strongest_bragg_peak_of_the_cations": 0.157, "closest_pair_across_without_hydrogen": {"atoms": "Se–O", "angstrom": 3.12}, "hydrogens_on_no_anion": 0, "quench_ps": 15.3, "structure_from_learned_potential": {"lattice_angstrom": [[11.424, 0.0, 0.0], [-5.712, 9.894, 0.0], [0.0, 0.0, 26.992]], "sites_fractional": [["W", 0.1879, 0.6763, 0.0523], ["Se", 0.8531, 0.3431, 0.9918], ["Se", 0.855, 0.3451, 0.1153], ["W", 0.3546, 0.0114, 0.0529], ["Se", 0.0205, 0.6767, 0.9911], ["Se", 0.0234, 0.6785, 0.1132], ["W", 0.1874, 0.1778, 0.053], ["Se", 0.8528, 0.8436, 0.9921], ["Se", 0.8559, 0.8442, 0.1154], ["W", 0.3515, 0.5081, 0.0537], ["Se", 0.0195, 0.1761, 0.9916], ["Se", 0.0211, 0.1776, 0.1152], ["W", 0.5204, 0.8452, 0.0541], ["Se", 0.1863, 0.5082, 0.9911], ["Se", 0.1858, 0.5099, 0.1144], ["W", 0.5203, 0.3438, 0.054], ["Se", 0.1879, 0.0111, 0.9911], ["Se", 0.1876, 0.0113, 0.1139], ["W", 0.6881, 0.6772, 0.0544], ["Se", 0.3544, 0.3438, 0.9917], ["Se", 0.3528, 0.3431, 0.1157], ["W", 0.854, 0.0107, 0.054], ["Se", 0.5199, 0.6762, 0.9937], ["Se", 0.5193, 0.6769, 0.1153], ["W", 0.6872, 0.1777, 0.0541], ["Se", 0.3554, 0.8444, 0.9912], ["Se", 0.3517, 0.8432, 0.1147], ["W", 0.854, 0.5104, 0.0533], ["Se", 0.5218, 0.1785, 0.9919], ["Se", 0.5197, 0.1767, 0.1156], ["W", 0.0213, 0.8447, 0.0527], ["Se", 0.6868, 0.5107, 0.9923], ["Se", 0.6885, 0.5109, 0.1156], ["W", 0.0201, 0.343, 0.0532], ["Se", 0.6876, 0.0116, 0.9927], ["Se", 0.6873, 0.0108, 0.1159], ["B", 0.9754, 0.3867, 0.5772], ["O", 0.4683, 0.0677, 0.5345], ["Sc", 0.8171, 0.3344, 0.2753], ["O", 0.6592, 0.3079, 0.3393], ["O", 0.1161, 0.2152, 0.6534], ["B", 0.1829, 0.5446, 0.8437], ["O", 0.9548, 0.3131, 0.5341], ["O", 0.2043, 0.1647, 0.5792], ["O", 0.173, 0.1451, 0.2803], ["Sc", 0.447, 0.7954, 0.8569], ["O", 0.8201, 0.2645, 0.7516], ["B", 0.0901, 0.9473, 0.3753], ["O", 0.4762, 0.3977, 0.2683], ["B", 0.7113, 0.5511, 0.7062], ["O", 0.0199, 0.9231, 0.3311], ["O", 0.8558, 0.9163, 0.8565], ["O", 0.7657, 0.6133, 0.3724], ["B", 0.4277, 0.782, 0.6151], ["Sc", 0.0753, 0.8719, 0.4874], ["Sc", 0.2825, 0.343, 0.2891], ["B", 0.5855, 0.3899, 0.4779], ["O", 0.7149, 0.1829, 0.5249], ["Sc", 0.0277, 0.3355, 0.7907], ["O", 0.4935, 0.3795, 0.8], ["Sc", 0.3774, 0.1833, 0.5489], ["B", 0.0614, 0.8778, 0.6006], ["O", 0.714, 0.5001, 0.5704], ["Sc", 0.8265, 0.5179, 0.6253], ["O", 0.4763, 0.6963, 0.6241], ["O", 0.6772, 0.1217, 0.3982], ["B", 0.0529, 0.7676, 0.2356], ["O", 0.3718, 0.33, 0.4247], ["B", 0.3863, 0.4367, 0.3915], ["O", 0.1563, 0.7051, 0.5104], ["O", 0.9535, 0.4017, 0.3906], ["O", 0.7434, 0.4372, 0.24], ["O", 0.9804, 0.1243, 0.5907], ["O", 0.4026, 0.0561, 0.279], ["O", 0.6401, 0.4639, 0.6678], ["B", 0.3688, 0.9396, 0.6555], ["O", 0.9227, 0.5061, 0.3189], ["O", 0.6819, 0.5316, 0.4684], ["B", 0.0758, 0.3651, 0.2609], ["O", 0.0857, 0.0317, 0.7825], ["Sc", 0.0534, 0.7545, 0.6902], ["O", 0.2252, 0.984, 0.3694], ["O", 0.2593, 0.1633, 0.4885], ["O", 0.1238, 0.8648, 0.7484], ["O", 0.6987, 0.8375, 0.4196], ["O", 0.0236, 0.917, 0.4179], ["O", 0.04, 0.6408, 0.3865], ["O", 0.0121, 0.341, 0.6194], ["B", 0.8753, 0.3576, 0.7108], ["Sc", 0.9366, 0.7045, 0.3339], ["O", 0.4593, 0.7076, 0.7965], ["O", 0.4551, 0.9689, 0.8539], ["O", 0.1938, 0.5245, 0.4344], ["O", 0.8467, 0.6238, 0.6984], ["Sc", 0.6374, 0.6383, 0.4125], ["O", 0.6469, 0.5618, 0.7475], ["O", 0.3905, 0.7444, 0.4463], ["O", 0.4217, 0.0748, 0.6709], ["Sc", 0.572, 0.9207, 0.4107], ["O", 0.5948, 0.9349, 0.33], ["B", 0.978, 0.5158, 0.3639], ["O", 0.9759, 0.3705, 0.2363], ["O", 0.1495, 0.2668, 0.4543], ["B", 0.5418, 0.292, 0.801], ["Sc", 0.6414, 0.4711, 0.3178], ["O", 0.846, 0.4586, 0.4656], ["O", 0.624, 0.8182, 0.8887], ["O", 0.2344, 0.8619, 0.6475], ["Sc", 0.8848, 0.9868, 0.4377], ["O", 0.2816, 0.0987, 0.7339], ["Sc", 0.0848, 0.3246, 0.3905], ["O", 0.1465, 0.2603, 0.7554], ["B", 0.8266, 0.5752, 0.2424], ["Sc", 0.052, 0.5777, 0.4567], ["Sc", 0.7324, 0.3064, 0.4103], ["Sc", 0.5523, 0.0958, 0.3336], ["B", 0.0758, 0.1462, 0.7843], ["O", 0.9755, 0.5041, 0.5788], ["O", 0.2264, 0.5048, 0.6857], ["O", 0.4089, 0.2791, 0.685], ["O", 0.4418, 0.481, 0.6515], ["B", 0.1175, 0.518, 0.6883], ["B", 0.3308, 0.6092, 0.4348], ["O", 0.8146, 0.3667, 0.6718], ["Sc", 0.9811, 0.0847, 0.3106], ["Sc", 0.358, 0.8489, 0.5019], ["O", 0.9743, 0.9701, 0.5019], ["B", 0.1002, 0.1066, 0.6139], ["O", 0.2656, 0.6482, 0.8729], ["O", 0.9443, 0.648, 0.2158], ["O", 0.4187, 0.5626, 0.4221], ["B", 0.265, 0.2556, 0.4541], ["O", 0.0911, 0.7681, 0.2843], ["O", 0.347, 0.7646, 0.5741], ["O", 0.2377, 0.5134, 0.7996], ["O", 0.0954, 0.6105, 0.6651], ["O", 0.987, 0.7421, 0.6155], ["B", 0.5238, 0.4833, 0.768], ["O", 0.6981, 0.1281, 0.2806], ["B", 0.5231, 0.0857, 0.8306], ["B", 0.3704, 0.1443, 0.6954], ["O", 0.5639, 0.9713, 0.4853], ["O", 0.5408, 0.5628, 0.5733], ["B", 0.3728, 0.581, 0.7847], ["B", 0.8179, 0.5608, 0.4724], ["Sc", 0.2729, 0.3655, 0.6992], ["B", 0.8402, 0.2005, 0.5132], ["O", 0.0541, 0.9728, 0.6299], ["B", 0.5758, 0.4556, 0.567], ["O", 0.416, 0.965, 0.3863], ["Sc", 0.1967, 0.9814, 0.2789], ["O", 0.9218, 0.6869, 0.477], ["O", 0.51, 0.4868, 0.3634], ["O", 0.0145, 0.4306, 0.7225], ["O", 0.7997, 0.9882, 0.2843], ["O", 0.2575, 0.9168, 0.4513], ["B", 0.698, 0.2275, 0.774], ["O", 0.9849, 0.1531, 0.8155], ["B", 0.5851, 0.0785, 0.5143], ["O", 0.1155, 0.8898, 0.2136], ["O", 0.0451, 0.2918, 0.3063], ["B", 0.3023, 0.9555, 0.4042], ["O", 0.494, 0.3377, 0.6018], ["O", 0.7933, 0.64, 0.2778], ["O", 0.4842, 0.1834, 0.8318], ["Sc", 0.0735, 0.1571, 0.5196], ["B", 0.4988, 0.3867, 0.6505], ["B", 0.0289, 0.2324, 0.6223], ["O", 0.2068, 0.424, 0.245], ["O", 0.1438, 0.9005, 0.5606], ["B", 0.4854, 0.5822, 0.6143], ["O", 0.6386, 0.1152, 0.8026], ["B", 0.6993, 0.0105, 0.2975], ["O", 0.8718, 0.1262, 0.4836], ["O", 0.5815, 0.2912, 0.4514], ["O", 0.4554, 0.8895, 0.6468], ["O", 0.1922, 0.6496, 0.2094], ["O", 0.9692, 0.12, 0.3819], ["Sc", 0.1442, 0.7065, 0.5867], ["O", 0.0503, 0.4534, 0.8473], ["O", 0.6458, 0.3122, 0.7697], ["O", 0.2697, 0.3938, 0.3604], ["B", 0.1646, 0.9958, 0.7548], ["O", 0.414, 0.5018, 0.7574], ["O", 0.5105, 0.3739, 0.5196], ["H", 0.2344, 0.6, 0.2219], ["H", 0.4382, 0.0516, 0.2471], ["H", 0.0977, 0.5821, 0.2127], ["H", 0.5007, 0.379, 0.2363], ["H", 0.9008, 0.0109, 0.843], ["H", 0.6267, 0.7807, 0.9205], ["H", 0.7214, 0.8593, 0.8727], ["H", 0.8774, 0.8674, 0.8325]]}, "structure_after_r2scan": {"lattice_angstrom": [[11.424, 0.0, 0.0], [-5.712, 9.894, 0.0], [0.0, 0.0, 26.992]], "sites_fractional": [["W", 0.2183, 0.6559, 0.0481], ["Se", 0.8849, 0.3235, 0.9869], ["Se", 0.8851, 0.3236, 0.111], ["W", 0.3849, 0.99, 0.0477], ["Se", 0.0513, 0.6563, 0.9864], ["Se", 0.0535, 0.6576, 0.1102], ["W", 0.2184, 0.1562, 0.0486], ["Se", 0.8844, 0.8231, 0.9871], ["Se", 0.8866, 0.8236, 0.1113], ["W", 0.3827, 0.4879, 0.0492], ["Se", 0.0508, 0.1559, 0.9871], ["Se", 0.0521, 0.1566, 0.1109], ["W", 0.5524, 0.8245, 0.0488], ["Se", 0.2174, 0.4882, 0.9866], ["Se", 0.2174, 0.49, 0.1108], ["W", 0.5516, 0.3237, 0.049], ["Se", 0.2177, 0.9899, 0.9862], ["Se", 0.2194, 0.9899, 0.1101], ["W", 0.72, 0.6568, 0.0497], ["Se", 0.3848, 0.323, 0.987], ["Se", 0.3841, 0.3222, 0.111], ["W", 0.8849, 0.9895, 0.0493], ["Se", 0.5517, 0.6545, 0.9889], ["Se", 0.551, 0.6566, 0.1108], ["W", 0.7186, 0.1573, 0.049], ["Se", 0.3857, 0.8225, 0.986], ["Se", 0.3845, 0.8235, 0.1098], ["W", 0.8855, 0.4902, 0.0489], ["Se", 0.5527, 0.158, 0.9867], ["Se", 0.5503, 0.1556, 0.1104], ["W", 0.052, 0.8234, 0.0486], ["Se", 0.7187, 0.4904, 0.9873], ["Se", 0.7191, 0.4898, 0.1112], ["W", 0.0512, 0.323, 0.0489], ["Se", 0.72, 0.9919, 0.9874], ["Se", 0.7182, 0.9903, 0.1111], ["B", 0.9679, 0.3966, 0.5724], ["O", 0.4688, 0.071, 0.5375], ["Sc", 0.8402, 0.3397, 0.2823], ["O", 0.6529, 0.3094, 0.3455], ["O", 0.1098, 0.2268, 0.6501], ["B", 0.1548, 0.5508, 0.8405], ["O", 0.9526, 0.3313, 0.5272], ["O", 0.2025, 0.167, 0.5791], ["O", 0.183, 0.1634, 0.2845], ["Sc", 0.419, 0.7992, 0.8615], ["O", 0.8001, 0.271, 0.7501], ["B", 0.087, 0.952, 0.376], ["O", 0.4955, 0.4015, 0.264], ["B", 0.698, 0.555, 0.7075], ["O", 0.0239, 0.9362, 0.331], ["O", 0.8375, 0.927, 0.8598], ["O", 0.7584, 0.6141, 0.3737], ["B", 0.4153, 0.7868, 0.6161], ["Sc", 0.0641, 0.8565, 0.4865], ["Sc", 0.3141, 0.3585, 0.2936], ["B", 0.5659, 0.3891, 0.4779], ["O", 0.7152, 0.1833, 0.5244], ["Sc", 0.0088, 0.3377, 0.7881], ["O", 0.4759, 0.3884, 0.7996], ["Sc", 0.3777, 0.1879, 0.5495], ["B", 0.0459, 0.8817, 0.6016], ["O", 0.7035, 0.5047, 0.5701], ["Sc", 0.8151, 0.5227, 0.6256], ["O", 0.4673, 0.7039, 0.625], ["O", 0.6743, 0.122, 0.402], ["B", 0.06, 0.774, 0.2403], ["O", 0.381, 0.3494, 0.4271], ["B", 0.3802, 0.4425, 0.3901], ["O", 0.1462, 0.7122, 0.5101], ["O", 0.9425, 0.3994, 0.4008], ["O", 0.7609, 0.4424, 0.2484], ["O", 0.9796, 0.135, 0.5862], ["O", 0.4061, 0.0661, 0.2805], ["O", 0.6291, 0.4703, 0.6683], ["B", 0.3553, 0.9452, 0.6554], ["O", 0.9245, 0.5113, 0.3285], ["O", 0.6613, 0.5283, 0.4663], ["B", 0.0812, 0.3784, 0.2685], ["O", 0.0802, 0.0417, 0.783], ["Sc", 0.0386, 0.7565, 0.6919], ["O", 0.2253, 0.0019, 0.3739], ["O", 0.2669, 0.1736, 0.4882], ["O", 0.114, 0.8734, 0.7479], ["O", 0.692, 0.8375, 0.4198], ["O", 0.0061, 0.8881, 0.4147], ["O", 0.0287, 0.638, 0.3995], ["O", 0.0026, 0.3482, 0.614], ["B", 0.8568, 0.3555, 0.7075], ["Sc", 0.9408, 0.7117, 0.3414], ["O", 0.4358, 0.7148, 0.8], ["O", 0.439, 0.9772, 0.854], ["O", 0.1879, 0.5253, 0.4379], ["O", 0.8343, 0.6237, 0.7014], ["Sc", 0.6265, 0.6391, 0.4094], ["O", 0.6299, 0.5694, 0.7467], ["O", 0.3827, 0.7476, 0.4471], ["O", 0.4069, 0.0815, 0.6688], ["Sc", 0.565, 0.9211, 0.4115], ["O", 0.5909, 0.9372, 0.3327], ["B", 0.9705, 0.5166, 0.3748], ["O", 0.9943, 0.3928, 0.2383], ["O", 0.1558, 0.2769, 0.4557], ["B", 0.5215, 0.2984, 0.8], ["Sc", 0.6503, 0.474, 0.3167], ["O", 0.8262, 0.4587, 0.4702], ["O", 0.5971, 0.8111, 0.8876], ["O", 0.2205, 0.8644, 0.6489], ["Sc", 0.8797, 0.9815, 0.4372], ["O", 0.2798, 0.1062, 0.7367], ["Sc", 0.0771, 0.3249, 0.3938], ["O", 0.1334, 0.265, 0.7532], ["B", 0.8419, 0.581, 0.2473], ["Sc", 0.0336, 0.5536, 0.4672], ["Sc", 0.7187, 0.3039, 0.4158], ["Sc", 0.552, 0.1022, 0.3351], ["B", 0.0659, 0.1537, 0.7839], ["O", 0.9664, 0.5132, 0.5746], ["O", 0.2126, 0.5127, 0.6818], ["O", 0.3967, 0.286, 0.6859], ["O", 0.4316, 0.488, 0.6521], ["B", 0.0986, 0.5169, 0.6846], ["B", 0.3235, 0.6135, 0.4344], ["O", 0.797, 0.3642, 0.668], ["Sc", 0.9881, 0.0984, 0.3118], ["Sc", 0.3523, 0.8523, 0.5023], ["O", 0.9807, 0.9736, 0.4981], ["B", 0.0952, 0.1148, 0.6124], ["O", 0.2326, 0.6535, 0.8702], ["O", 0.9563, 0.6543, 0.2197], ["O", 0.4127, 0.5728, 0.4167], ["B", 0.2725, 0.2684, 0.4553], ["O", 0.0942, 0.7764, 0.2901], ["O", 0.3321, 0.7656, 0.5756], ["O", 0.2157, 0.5182, 0.798], ["O", 0.0712, 0.6084, 0.6632], ["O", 0.9707, 0.7478, 0.6184], ["B", 0.5072, 0.4936, 0.768], ["O", 0.7061, 0.1353, 0.2865], ["B", 0.5057, 0.0938, 0.8305], ["B", 0.3606, 0.1517, 0.6959], ["O", 0.5581, 0.9705, 0.4871], ["O", 0.5323, 0.5701, 0.5745], ["B", 0.3529, 0.5896, 0.7861], ["B", 0.7968, 0.5597, 0.4768], ["Sc", 0.2609, 0.3762, 0.6989], ["B", 0.841, 0.2047, 0.5108], ["O", 0.0432, 0.981, 0.6296], ["B", 0.5652, 0.4614, 0.5676], ["O", 0.4123, 0.9735, 0.388], ["Sc", 0.1996, 0.9931, 0.2814], ["O", 0.8942, 0.6852, 0.4864], ["O", 0.4956, 0.4853, 0.3567], ["O", 0.997, 0.422, 0.7171], ["O", 0.8013, 0.9902, 0.2908], ["O", 0.2575, 0.9272, 0.4542], ["B", 0.6777, 0.2339, 0.7725], ["O", 0.975, 0.1611, 0.8147], ["B", 0.5828, 0.0787, 0.5161], ["O", 0.1225, 0.8973, 0.2183], ["O", 0.0172, 0.2992, 0.3124], ["B", 0.3014, 0.9678, 0.4071], ["O", 0.4846, 0.3438, 0.6029], ["O", 0.8072, 0.6474, 0.282], ["O", 0.4673, 0.1921, 0.8318], ["Sc", 0.0786, 0.1581, 0.5175], ["B", 0.4879, 0.3928, 0.6513], ["B", 0.024, 0.2423, 0.6178], ["O", 0.2146, 0.4308, 0.26], ["O", 0.1262, 0.8966, 0.5616], ["B", 0.4765, 0.5898, 0.6153], ["O", 0.621, 0.1238, 0.8021], ["B", 0.7014, 0.0144, 0.3025], ["O", 0.8765, 0.1298, 0.4836], ["O", 0.5639, 0.2844, 0.4562], ["O", 0.4427, 0.8957, 0.647], ["O", 0.2102, 0.6563, 0.2073], ["O", 0.9757, 0.1199, 0.3846], ["Sc", 0.1314, 0.7148, 0.5871], ["O", 0.0215, 0.4592, 0.8413], ["O", 0.6225, 0.3159, 0.767], ["O", 0.2569, 0.386, 0.3629], ["B", 0.1585, 0.0048, 0.7557], ["O", 0.3988, 0.5148, 0.7578], ["O", 0.4967, 0.3804, 0.521], ["H", 0.2649, 0.6276, 0.2251], ["H", 0.4377, 0.0569, 0.2483], ["H", 0.1215, 0.5759, 0.2095], ["H", 0.518, 0.3757, 0.233], ["H", 0.883, 0.0202, 0.8462], ["H", 0.5983, 0.7592, 0.9161], ["H", 0.694, 0.8577, 0.8729], ["H", 0.869, 0.8805, 0.8387]]}, "definitions": "The barrier for holes is the channel's valence edge less the insulator's, and that for electrons is the insulator's conduction edge less the channel's. By our own rule, the glass's valence edge passes over one filled level for every 20 anions, which in oxides usually puts it 0.2 to 0.7 eV under the highest, and with nitrogen can put it further. Its conduction edge passes over up to as many empty levels that are spread over fewer than ten atoms.", "run_times": ["r²SCAN and HSE06 on the channel in our DFT code, 2 runs (3 to 12 atoms): 24 to 45 s each on 16 vCPUs (AMD EPYC, Intel Xeon).", "melt, quench and vibrations of the glass with PET-MAD, 6 runs (120 atoms): 2,357 to 3,299 s each on 4 vCPUs (AMD EPYC).", "r²SCAN relaxation of the glass in our DFT code, 6 runs (120 atoms): 150 to 556 s each on 16 vCPUs (AMD EPYC).", "levels of the glass in our DFT code, once with HSE06 and twice with dielectric-dependent PBE0, 6 runs (120 atoms): 279 to 596 s each on 16 vCPUs (AMD EPYC, Intel Xeon).", "melt and quench of the film with PET-MAD, 16 runs (157 atoms): 1,929 to 2,889 s each on 4 vCPUs (AMD EPYC).", "relaxation of the sheet on the film with PET-MAD and D3, 16 runs (193 atoms): 492 to 846 s each on 4 vCPUs (AMD EPYC).", "r²SCAN+rVV10 relaxation of the stack in our DFT code, 16 runs (193 atoms): 77 to 153 s each on 16 vCPUs (AMD EPYC, Intel Xeon)."]}